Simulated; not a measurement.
{"formula": "Cs2Ni3S4", "space_group": "P6_3/mmc", "property": "point defect", "of": {"defect": "Cs vacancy"}, "method": {"name": "HSE06 supercell at one k-point, with the atoms held where r²SCAN+rVV10 left them after a search in PBEsol, and corrected for its size", "program": "VASP 6.6.1, with our DFT code for the band gap and the permittivities, and pydefect 0.10.1 for the correction"}, "notes": ["Charges from +1 to −1 were calculated, in a supercell of 54 atoms whose images lie 10.1 Å apart. There, at one mean-value k-point, away from Γ, VASP relaxed five defect structures with PBEsol, and then, with r²SCAN+rVV10, the best at each charge that the defect held. A relaxation stops, often at its first step in the second functional, once it is predicted to gain under 4 meV more in the first or 8 meV in the second, and that gain is counted. One that runs out of steps may have up to 50 meV left. The size correction (after Kumagai and Oba) uses a static permittivity of 6.4 to 8.9 by axis.", "The remaining notes are on the crystal's structure and ground state.", "The gap in r²SCAN+rVV10 is typically 20 to 30% too narrow, by our tests."], "caution": "Some of these results are doubtful; see the notes after them.", "values": {}, "structure": {"cell": {"a": 5.81, "c": 14.951}, "sites": [["Cs", "4f", "1/3", "2/3", 0.0877], ["Ni", "6h", 0.8337, 0.6674, 0.25], ["S", "4e", 0, 0, 0.1548], ["S", "4f", "1/3", "2/3", 0.6548]], "relaxed_in": "r²SCAN+rVV10", "starting_structure": "a calculated one from the Materials Project"}, "ground_state": {"method": "r²SCAN+rVV10", "program": "our DFT code", "energy_above_hull_meV_per_atom": 0, "magnetic_order": "none"}, "notes_on_the_results": {"notes": ["VASP then ran HSE06 on three of the defect's structures and on the perfect cell, with the atoms held. Those are the states that were stable in r²SCAN or might become so, and the hybrid hasn't tested any other charge. The valence-band top is the perfect cell's highest level, moved by r²SCAN's step from its k-point to the true top, and the gap of 2.4 eV is HSE06's by our DFT code.", "Its levels in HSE06 aren't settled, since not every run finished soundly.", "Counting from the valence-band top, the study from r²SCAN+rVV10's energies, in the same gap, has (+1/0) at 0.65 eV; (0/−1) at 0.89 eV.", "These further numbers aren't settled. By HSE06's own states, at 0 and −1, (0/−1) lies 0.33 eV above the valence-band top.", "Another form of this crystal is 3 meV per atom lower, so this one may be unstable to a distortion that this supercell can't hold."], "on_the_method": {"known_error": "This sort of defect wasn't checked systematically, but donors' levels deeper than 0.1 eV were 0.3 eV from measured ones on average, and anion vacancies' 0.5 eV."}}, "run_times": {"this_property": ["Our DFT code, r²SCAN single point, 2 runs (18 atoms): 14 s (32 k-points) and 19 s (147 k-points) on 4 vCPUs (AMD EPYC).", "Our DFT code, r²SCAN single point with band energies, 3 runs (18 atoms, 32 k-points): from 10 s (bands at 33 k-points) to 11 s (bands at 42 k-points) on 16 vCPUs (AMD EPYC), summing to 31 s.", "Our DFT code, HSE06 single point with band energies (18 atoms, 50 k-points, bands at 3 k-points): 3.4 min on 16 vCPUs (AMD EPYC).", "Our DFT code, r²SCAN single point with band energies (18 atoms, 50 k-points, bands at 4 k-points): 12 s on 4 vCPUs (AMD EPYC).", "Our DFT code, r²SCAN DFPT Γ-point phonons, permittivity and Born charges with their ground state (18 atoms, 81 k-points, further k-points of its own for the field's response): 85 s on 16 vCPUs (AMD EPYC).", "pydefect, finite-size charge corrections, 13 runs: 2 to 3 s each on 4 vCPUs, summing to 32 s.", "Its runs, timed or not, include those on the perfect crystal, and the semilocal search for the defect's structures."]}}